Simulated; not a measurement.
{"formula": "Zn2GeSiAs4", "space_group": "I-4", "property": "piezoelectric response", "method": {"name": "r²SCAN, from the Berry phases and stresses of strained cells, the Born charges and the vibrations at Γ, at 0 K", "program": "dft", "known_error": "In our tests of r²SCAN on three crystals like wurtzite, d₃₃ was 2 to 20% from the measured one, and a soft crystal's coefficients, or those whose electrons' and atoms' parts largely cancel, can be much further off."}, "notes": ["The coefficients are the independent ones of one domain, in Voigt's notation, with x along a and y in the plane of a and b. e is for a held strain, and d for a free crystal."], "caution": "Some of these results are doubtful; see the notes after them.", "structure": {"cell": {"a": 5.64, "c": 11.06}, "sites": [["Zn", "2a", 0, 0, 0], ["Zn", "2c", 0, 0.5, 0.25], ["Ge", "2b", 0, 0, 0.5], ["Si", "2d", 0, 0.5, 0.75], ["As", "8g", 0.2431, 0.256, 0.6276]], "relaxed_in": "r²SCAN", "starting_structure": "a calculated one from the Open Quantum Materials Database"}, "values": {"largest_longitudinal_e_C_per_m2": 0.12, "largest_longitudinal_d_pC_per_N": 1.0, "largest_shear_d_pC_per_N": 2.7, "size_of_hydrostatic_d_pC_per_N": 0.0, "largest_longitudinal_g_mV_m_per_N": 8.1, "largest_thickness_coupling_k2_percent": 0.1, "largest_shear_thickness_coupling_k2_percent": 0.2, "largest_clamped_film_e31f_C_per_m2": 0.16, "largest_harvesting_figure_GPa": 0.2, "e_C_per_m2": {"e14": -0.07, "e15": 0.01, "e31": -0.02, "e36": -0.16}, "d_pC_per_N": {"d14": -1.2, "d15": 0.2, "d31": -0.3, "d36": -2.7}, "elastic_constants_GPa": {"C11": 116, "C12": 50.7, "C13": 53.2, "C33": 114, "C44": 60.0, "C66": 58.2, "C16": 0.5}}, "ground_state": {"method": "r²SCAN", "program": "dft", "energy_above_hull_meV_per_atom": 0, "magnetic_order": "none"}, "notes_on_the_results": {"notes": ["The longitudinal e is largest in size along (x, y, z) = (0.58, 0.58, 0.58), at −0.12 C/m². Of that, −0.73 comes from the electrons with the atoms held, and +0.61 from the atoms' shifts.", "A plate's most nearly longitudinal thickness vibration has a coupling k² of up to 0.1%, with the plate's normal along (x, y, z) = (0.57, 0.57, 0.59). Along it, the static permittivity with the cell held is 13.8, and the stiffness against stretching is 153 GPa. A shear thickness vibration's k² is up to 0.2%, with the normal along (x, y, z) = (0.71, 0.00, 0.70).", "In a film that its substrate holds in the plane, the transverse coefficient e₃₁,f, which is the charge on its faces for a stretch in the plane, is up to 0.16 C/m² in size, with the film's normal along c. The harvesting figure e₃₁,f²/ε is up to 0.2 GPa, with the normal along c, where the film's relative permittivity is 13.9.", "In size, the largest longitudinal d is 1.0 pC/N, along (x, y, z) = (0.58, 0.58, 0.58). The largest voltage coefficient g of a plate with electrodes on its faces, which is d over the free crystal's permittivity, both along its normal, is 8.1 mV m/N, along (x, y, z) = (0.58, 0.58, 0.58). The largest shear coefficient of any cut is 2.7 pC/N in size, with the field along c, and the shear in the plane normal to the field. The crystal isn't polar, so an equal pressure on all sides gives no polarisation.", "The electrons' and the atoms' parts largely cancel, so e and the figures that follow from it are rough.", "The remaining notes are on the crystal's structure and ground state.", "At its size, the gap in r²SCAN is typically 20 to 40% too narrow, by our tests, and can be under half the real one."]}, "run_times": {"this_property": ["r²SCAN DFPT Γ-point phonons, permittivity and Born charges with their ground state (8 atoms, 128 k-points, 960-point k-mesh for the field's response in a reduced basis): 14 min on 16 vCPUs (AMD EPYC).", "r²SCAN single point with Berry-phase polarisation, 5 runs (8 atoms, 6×6×6 k-mesh): 78 s to 2.5 min each on 4 vCPUs (Intel Xeon), summing to 9.8 min.", "Together these used 4.5 vCPU-hours."]}}